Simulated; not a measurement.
{"formula": "Nb2TeSe3", "space_group": "P3m1", "property": "magnetic ground state among collinear orders", "method": {"name": "r²SCAN+rVV10", "program": "dft", "known_error": "On metals with no moment on V to Ni or in an f shell in our tests, it told rightly whether a magnet has a net moment or is an antiferromagnet in 4 of 7, gave moments to 7 of 18 that have no magnetic order, and made weak magnets' moments several times too large. Its competing phases and elements may have used any of our builds. Put on one zero, their energies agreed within 0.13 meV per atom in nine of ten, but about one magnetic run in fifty ended in another state."}, "notes": ["The moments are spins alone, and a site's is that within a sphere whose radius is about 0.4 of its atom's shortest bond.", "A label such as Nb1 counts that element's sites, in the structure's order.", "The values with spin–orbit coupling rest on a further run, with no atom moved and the spins started along c. All the others leave it out.", "r²SCAN+rVV10 can give a metal moments that are too large, or that the real one lacks, and can choose the wrong order."], "caution": "Some of these results are doubtful; see the notes after them.", "values": {"magnetic_order": "ferromagnetic", "kind_of_order_is_decided_in_this_method": false, "net_moment_μB_per_formula_unit": 1.74, "magnetisation_T": 0.14, "site_moments_μB": {"Nb1": 0.54, "Nb2": 0.51}, "spin_polarisation_at_fermi_level_percent": -54, "with_spin_orbit": {"sizes_of_spin_moments_μB": {"Nb": 0.5}, "net_spin_moment_μB_per_formula_unit": 1.68}, "without_it_on_the_same_k_points": {"sizes_of_spin_moments_μB": {"Nb": 0.52}, "net_spin_moment_μB_per_formula_unit": 1.73}, "list_of_orders": [{"order": "parallel spins", "energy_meV_per_magnetic_atom": 0}, {"order": "spins opposed in none of the Nb1–Nb1 pairs at 3.53 Å, none of the Nb1–Nb2 pairs at 6.25 Å and all at 6.89 Å", "energy_meV_per_magnetic_atom": 0.1}, {"order": "spins opposed in none of the Nb1–Nb1 pairs at 3.53 Å, all of the Nb1–Nb2 pairs at 6.25 Å and all at 6.89 Å", "energy_meV_per_magnetic_atom": 2.0}]}, "structure": {"cell": {"a": 3.53, "c": 13.151}, "sites": [["Nb", "1a", 0, 0, 0], ["Nb", "1a", 0, 0, 0.4751], ["Te", "1b", "1/3", "2/3", 0.6217], ["Se", "1b", "1/3", "2/3", 0.3538], ["Se", "1c", "2/3", "1/3", 0.1253], ["Se", "1c", "2/3", "1/3", 0.8745]], "relaxed_in": "r²SCAN+rVV10", "starting_structure": "a calculated one from the Open Quantum Materials Database"}, "ground_state": {"method": "r²SCAN+rVV10", "program": "dft", "energy_above_hull_meV_per_atom": 21}, "notes_on_the_results": {"notes": ["By their coarse meshes of k-points, the list's energies can be several meV off.", "The polarisation is averaged over about 0.1 eV, and is negative since it favours the minority spin.", "The magnetic order is undecided, since the lowest states are too close to rank with confidence. One of them has opposed spins and no net moment, and the values are for another.", "This is the lowest state found from 12 collinear starts. The list's distances and energies, per Nb, are from rougher runs with fewer k-points, on the structure relaxed from parallel spins. With the two compared states relaxed and with the full k-points, the best other state lies 0.6 meV per Nb higher. The list leaves out further states, from +2.2 up.", "It isn't a half-metal: the minority spin has a gap of 0.15 eV, but the Fermi level lies 0.14 eV above it."]}}